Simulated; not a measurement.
{"formula": "Li2Fe2Mo3O12", "space_group": "Pbcn", "property": "magnetic ground state among collinear orders", "method": {"name": "r²SCAN+U (U = 2.5 eV on Fe and 2.7 eV on Mo)", "program": "dft", "known_error": "On oxides and halides with a U in our tests, it told rightly whether a magnet has a net moment or is an antiferromagnet in 158 of 184, missed measured ordered moments by 0.3 μB on average, and gave an order to 10 of 11 that really have none. Its competing phases and elements may have used any of our builds. Put on one zero, their energies agreed within 0.13 meV per atom in nine of ten, but about one magnetic run in fifty ended in another state."}, "notes": ["The moments are spins alone, and a site's is that within a sphere whose radius is about 0.4 of its atom's shortest bond.", "In our tests on oxides, the gap in r²SCAN with a U missed measured ones by 0.5 eV on average, and was about as often too wide as too narrow."], "caution": "Some of these results are doubtful; see the notes after them.", "structure": {"cell": {"a": 12.906, "b": 9.512, "c": 9.356}, "sites": [["Li", "8d", 0.1894, 0.2235, 0.2359], ["Fe", "8d", 0.1239, 0.253, 0.5373], ["Mo", "4c", 0, 0.4645, 0.25], ["Mo", "8d", 0.1428, 0.0947, 0.8997], ["O", "8d", 0.0133, 0.1363, 0.9295], ["O", "8d", 0.0639, 0.429, 0.6246], ["O", "8d", 0.0935, 0.3541, 0.3327], ["O", "8d", 0.164, 0.0914, 0.3949], ["O", "8d", 0.1811, 0.1699, 0.735], ["O", "8d", 0.2172, 0.1696, 0.04]], "relaxed_in": "r²SCAN+U (U = 2.5 eV on Fe and 2.7 eV on Mo)", "starting_structure": "a measured one from the Crystallography Open Database"}, "values": {"magnetic_order": "antiferromagnetic", "kind_of_order_is_decided_in_this_method": true, "net_moment_μB_per_formula_unit": 0.0, "site_moments_μB": {"Fe": [3.42, -3.42]}, "list_of_orders": [{"order": "the ground state's order (spins opposed in all of the Fe–Fe pairs at 5.11 Å, none at 5.70 Å, none at 5.73 Å and all at 5.76 Å)", "energy_meV_per_magnetic_atom": -2.8}, {"order": "spins opposed in all of the Fe–Fe pairs at 5.11 Å, none at 5.70 Å, all at 5.73 Å and none at 5.76 Å", "energy_meV_per_magnetic_atom": -2.6}, {"order": "spins opposed in all of the Fe–Fe pairs at 5.11 Å, half at 5.70 Å, half at 5.73 Å and half at 5.76 Å", "energy_meV_per_magnetic_atom": -2.1}, {"order": "spins opposed in 3/4 of the Fe–Fe pairs at 5.11 Å, 1/4 at 5.70 Å, 1/4 at 5.73 Å and 3/4 at 5.76 Å", "energy_meV_per_magnetic_atom": -2.1}, {"order": "parallel spins", "energy_meV_per_magnetic_atom": 0}]}, "ground_state": {"method": "r²SCAN+U", "program": "dft", "energy_above_hull_meV_per_atom": 24}, "notes_on_the_results": {"notes": ["By their coarse meshes of k-points, the list's energies can be several meV off.", "Spins are opposed in all of the Fe–Fe pairs at 5.11 Å and in none at 5.70 Å. The spins form (110) layers 2.0 Å apart, two up and two down.", "This is the lowest state found from 31 collinear starts. The list's distances and energies, per Fe, are from rougher runs with fewer k-points, on the structure relaxed from parallel spins. With the full k-points, and relaxed only where that promised a gain, this state lies 2.8 meV per Fe below parallel spins. Relaxing this order promised next to no gain, so its structure is the one to which the parallel start relaxed. The list leaves out further states, from −2.1 up.", "The electrons with a U may settle in several states, and this is the lowest that a search found in this cell."]}}